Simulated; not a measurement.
{"formula": "C14H10Hg2S2", "space_group": "P-1", "property": "effective masses", "method": {"name": "r²SCAN+rVV10 without spin–orbit coupling or phonons, as the bare bands' conductivity masses, averaged over each edge's carriers at 300 K", "program": "The DFT code and BoltzTraP2 26.3.1"}, "notes": ["A carrier's mass is the harmonic mean over directions.", "The distance to the next band is the least at one k-point, among the states within 0.1 eV of the edge.", "Coordinates of k are in the reciprocal axes of the conventional cell."], "caution": "Some of these results are doubtful; see the notes after them.", "values": {"electron_mass_mₑ": 1.2, "electron_masses_by_direction_mₑ": {"at 8° from [1−11]": 0.6, "at 16° from [1−1−1]": 1.7, "at 21° from [110]": 2.8}, "electron_density_of_states_mass_mₑ": 1.4, "effective_density_of_conduction_states_at_300_K_per_cm3": 4e+19, "conduction_bottom_at": "Γ", "distance_to_the_next_conduction_band_eV": 0.39, "hole_mass_mₑ": 4.6, "hole_masses_by_direction_mₑ": {"at 12° from [1−11]": 1.9, "at 18° from [110]": 8.6, "at 20° from [10−1]": 42}, "hole_density_of_states_mass_mₑ": 6.7, "effective_density_of_valence_states_at_300_K_per_cm3": 4.3e+20, "valence_top_at": "zone-boundary point k = (0.5, 0, 0.5)", "distance_to_the_next_valence_band_eV": 0.01}, "structure": {"cell": {"a": 7.922, "b": 9.153, "c": 9.551, "alpha": 91.59, "beta": 90.12, "gamma": 74.33}, "sites": [["Hg", "2i", 0.0481, 0.2361, 0.3794], ["Hg", "2i", 0.3633, 0.9524, 0.1621], ["C", "2i", 0.0669, 0.7212, 0.0939], ["C", "2i", 0.0827, 0.7536, 0.2353], ["C", "2i", 0.0488, 0.1913, 0.0018], ["C", "2i", 0.1135, 0.5574, 0.68], ["C", "2i", 0.1561, 0.1119, 0.0797], ["C", "2i", 0.2065, 0.6391, 0.3037], ["C", "2i", 0.2026, 0.0401, 0.4598], ["C", "2i", 0.2877, 0.5177, 0.2162], ["C", "2i", 0.2866, 0.9423, 0.5369], ["C", "2i", 0.357, 0.8432, 0.7766], ["C", "2i", 0.378, 0.837, 0.6322], ["C", "2i", 0.4196, 0.3817, 0.2486], ["C", "2i", 0.4194, 0.2152, 0.7756], ["C", "2i", 0.4717, 0.7209, 0.843], ["H", "2i", -0.0051, 0.143, 0.7135], ["H", "2i", 0.1238, 0.4721, 0.5961], ["H", "2i", 0.0598, 0.5193, 0.7727], ["H", "2i", 0.2437, 0.5697, 0.7037], ["H", "2i", 0.2395, 0.6451, 0.4134], ["H", "2i", 0.2602, 0.9337, 0.8306], ["H", "2i", 0.3164, 0.233, 0.8548], ["H", "2i", 0.3713, 0.1793, 0.677], ["H", "2i", 0.4548, 0.321, 0.7613], ["H", "2i", 0.4748, 0.7053, 0.955], ["S", "2i", 0.2081, 0.5455, 0.0476], ["S", "2i", 0.4586, 0.3239, 0.4195]], "relaxed_in": "r²SCAN+rVV10", "starting_structure": "a measured one from the Crystallography Open Database"}, "ground_state": {"method": "r²SCAN+rVV10", "program": "dft", "energy_above_hull_meV_per_atom": 397, "magnetic_order": "none"}, "notes_on_the_results": {"notes": ["The remaining notes are on the crystal's structure and ground state.", "The crystal's relaxation moved far from the starting structure.", "Its volume ends 8% smaller and its cell's a ends 8% shorter than in the measured structure from which it began. The calculation leaves out thermal and zero-point expansion.", "In our tests on crystals of molecules, so narrow a gap in r²SCAN+rVV10 was typically 25 to 40% narrower than HSE06's, which may itself be too narrow."], "on_the_method": {"known_error": "We have no test on crystals of molecules or on bands as narrow as its holes', whose masses depend strongly on the functional, and whose real carriers often hop as small polarons."}}, "run_times": {"this_property": ["r²SCAN+rVV10 single point with band energies, 5 runs (56 atoms, 3×3×3 k-mesh): from 32 s (bands at 46 k-points) to 2.3 min (bands at 320 k-points) on 16 vCPUs, summing to 5.8 min.", "BoltzTraP2, band interpolation and Boltzmann transport (56 atoms, 4 bands, 574 irreducible k-points): 6 s on 4 vCPUs (AMD EPYC).", "Together these used 93 vCPU-minutes."]}}